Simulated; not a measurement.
{"property": "capture of carriers at a defect's level", "host": "wurtzite AlN", "formula": "AlN", "space_group": "P6_3mc", "defect": "Hf on a site of Al next to Mg on a site of Al", "symbol": "Hf_Al–Mg_Al", "level": "(0/-1)", "series": ["Capture at the levels of Hf_Al–Mg_Al in wurtzite AlN", "Capture at the (0/-1) level of Hf_Al in wurtzite AlN, alone and with a neighbouring defect", "Capture at the (0/-1) level of Mg_Al in wurtzite AlN, alone and with a neighbouring defect"], "method": "Every value is calculated by DFT, and not measured, in our plane-wave PAW DFT code. Each is under its method's name: the screened hybrid HSE06; DD-r²SCAN, which is r²SCAN with a share of 1/ε∞ = 0.236 of unscreened exact exchange; the middle-range hybrid HISS; or plain r²SCAN, whose gap is too narrow. The cell has 160 sites, on r²SCAN's lattice, with one mean-value k-point and smooth cutoffs centred on 480 eV (HSE06 and HISS) and 510 eV (DD-r²SCAN and r²SCAN). Each charge's start came from a search of many sites, shapes and spins in r²SCAN and HSE06, on an earlier build. HSE06 relaxed those starts. To find two states that a downhill path joins, one charge's structure is then given the other charge and relaxed. Each method relaxed both states at those spins, and followed each along the line through the minima, with closed shells kept unpolarised. Lower electronic states were searched for at both minima's structures, and not at the other points. The points take a looser SCF tolerance than the default, which moved a test's energy by under 0.2 meV. Where the carrier leaves its orbital on the defect, the difference of the two curves is extended as a straight line. Levels have Kumagai and Oba's correction (Phys. Rev. B 89, 195205), and count from that method's own band edges. The ions beyond the cell are added, as a second vibration that a point charge displaces, to the relaxation energies, Huang–Rhys factors, light, barriers and cross-sections. Cross-sections follow Alkauskas, Yan and Van de Walle (Phys. Rev. B 90, 075202), on each method's anharmonic curves. All take HSE06's electron–phonon coupling with the bands within 26 meV of the edge, uncorrected for the cell's charge, and a point charge's Sommerfeld factor at HSE06's harmonic mean mass. That analysis is by our own code. There is no spin–orbit coupling, dispersion term, vibrational entropy or narrowing of the gap by vibrations.", "lab_check": {"result": "This kind missed most of the marks that were set before it was compared with measurements. Only its levels passed. The figures are HSE06's, mostly for Si, Ge and GaN, and no gate oxide or silicon nitride was checked.", "levels": "Passed in HSE06 and DD-r²SCAN, and missed in the other two. 55 of 57 were found, and missed by 0.13 eV on average (10% of the gap), and by up to 0.67. DD-r²SCAN's missed by 0.13, HISS's by 0.18 and r²SCAN's by 0.28. Differences within a host missed by 0.14 eV, which is 90% of their mean size, though those over 0.2 eV had the right sign in 93% of pairs. The only three in oxides (Ga₂O₃ and ZnO) were all about 0.4 eV too shallow (34 to 71% of their depth). HSE06's gaps of GaN and AlN are 8% too narrow, and the other hybrids' 5 to 16% too wide. Oxides' gaps may be further off.", "relaxation_energies": "Missed. 20 were too large by 0.17 eV on average (53% of the measured mean), as an offset and not a factor, and the other hybrids' were larger still. In GaN about 0.07 eV of that comes from how the measured ones are defined. Changes within a host were good to 28%, and those over 0.1 eV had the right sign in 96% of pairs. Ten phonon energies were 37% too low, largely as they leave out the ions beyond the cell.", "light": "Missed. All 16 energies were too low, by 0.45 eV on average (17%; DD-r²SCAN's missed by 12% and HISS's by 11%) and by up to 1.3 in ZnO, though changes over 0.2 eV within a host all had the right sign. Ten widths in GaN were within 11% on average, but their order was unreliable.", "cross_sections": "Missed badly. 30 of 44 got a value. The 16 that release under three times their relaxation energy were off by a median factor of 10, and by up to 10⁵. The other 14 were off by a median factor of about 6,000, and by up to 10¹⁰ or more, nearly all too low, as were all 7 at attractive centres.", "barriers": "Missed. The cross-sections' own had a value for only 11, which missed by 0.02 eV on average, or as much as their size. Of the 16 classical barriers on the curves, 8 were under 0.1 eV, and the rest were 0.12 to 2.3 eV. So a high barrier or a small cross-section here doesn't show that the real capture is slow."}, "known_error": "A random sample, of 69 levels of 25 defects, was repeated in HSE06 in a cell about twice as large, at one k-point. In gaps over 2 eV the levels moved by 0.3% of the gap on average, the relaxation energies by 1.5% of their mean and the barriers by 5% of theirs. In narrower gaps those were 1.3%, 7% and 27%, the last mostly in a few cases. Cross-sections typically moved under twofold, but at worst by over 10⁵ (in Ge). By the later, fuller set of those repeats, about one in nine distances between the minima, and one in seven Huang–Rhys factors, moved by 10% or more. Searching 26 crossings in all coordinates changed their barriers by about 20% of their mean, and lowered 5 by over 0.1 eV. In a small cell, VASP's HSE06 repeated 172 sums of the two relaxation energies to 0.3% of their mean in the wider gaps, and to 0.5% in the narrower. In one more it ended in another electronic state, and was 55% higher. A barrier that rests on an extended curve is rough. Searching 61 defects again, with three times the random moves, found a lower state at 7 of their 183 stable charges (4%).", "definitions": "Q is the mass-weighted distance along the straight line from the higher charge's minimum (x = 0) to the lower's (x = 1). A charge's relaxation energy is its energy at the other's structure above its own minimum. Its phonon energy is from the cell's curvature along Q about that minimum, and its Huang–Rhys factor counts the phonons in its relaxation. A barrier on the curves is the least classical energy at which the two states meet, with the carrier at its band's edge. Tunnelling or a crossing off the line can make a real activation energy far lower, and a repulsive centre's field adds to it. Marcus's is (released − λ)²/4λ, for the mean relaxation energy λ, where the two are within twofold. A capture is inverted if it releases more than the final charge's relaxation energy. Light's energies are vertical ones, between the level and that band's edge. They're given where they lie in the gap and both charges keep the carrier on the defect, and don't show that it glows. A width is at half height, for a Gaussian. It takes one vibration along the line for all those in the cell, and so is narrower than they would give wherever soft and stiff ones both take part. A cross-section is for direct capture by many phonons alone, into one final structure, and is the coefficient over √(3kT/m), with the density-of-states mass. It leaves out capture through excited or hydrogen-like states, other vibrations, Auger capture and light, so a real one can be far larger. The carrier is taken to be in its band, though many oxides trap holes by themselves. A host's atom between the sites, with an empty site beside it, has sometimes just swung aside by about 1 Å, with its bonds whole. A small v is a vacancy.", "notes_with_values_in_HSE06_unless_they_name_another_method": ["Some of these results are doubtful; see the notes after them."], "band_gap_eV": {"HSE06": 5.59, "DD-r²SCAN": 6.65, "HISS": 6.62, "r²SCAN": 4.91}, "level_above_valence_band_eV": {"HSE06": 5.36, "DD-r²SCAN": 5.86, "HISS": 5.91, "r²SCAN": 4.76}, "distance_between_the_minima_u½Å": {"HSE06": 1.98, "DD-r²SCAN": 2.05, "HISS": 2.02, "r²SCAN": 2.01}, "longest_move_of_an_atom_Å": {"HSE06": 0.11, "DD-r²SCAN": 0.12, "HISS": 0.12, "r²SCAN": 0.12}, "part_of_each_relaxation_energy_from_ions_beyond_the_cell_eV": 0.2, "states": [{"charge": 0, "net_spin_μB": 0, "structure_in_HSE06": "One Hf lies on a 4-fold site of Al, with 5 N at 1.98 to 2.92 Å. One Mg lies on a 4-fold site of Al, with 4 N at 1.99 to 2.07 Å. Those two atoms are 3.10 Å apart.", "relaxation_energy_eV": {"HSE06": 1.04, "DD-r²SCAN": 1.13, "HISS": 1.14, "r²SCAN": 1.05}, "phonon_energy_meV": {"HSE06": 42, "DD-r²SCAN": 43, "HISS": 44, "r²SCAN": 42}, "Huang_Rhys_factor": {"HSE06": 22.0, "DD-r²SCAN": 23.0, "HISS": 23.0, "r²SCAN": 22.0}}, {"charge": -1, "net_spin_μB": 1, "structure_in_HSE06": "One Hf lies on a 4-fold site of Al, with 5 N at 2.04 to 2.92 Å. One Mg lies on a 4-fold site of Al, with 4 N at 2.01 to 2.07 Å. Those two atoms are 3.11 Å apart.", "relaxation_energy_eV": {"HSE06": 0.76, "DD-r²SCAN": 0.93, "HISS": 0.85, "r²SCAN": 0.83}, "phonon_energy_meV": {"HSE06": 40, "DD-r²SCAN": 41, "HISS": 42, "r²SCAN": 40}, "Huang_Rhys_factor": {"HSE06": 16.0, "DD-r²SCAN": 19.0, "HISS": 17.0, "r²SCAN": 18.0}}], "electron_capture": {"reaction": "Hf_Al–Mg_Al(0) + e⁻ → Hf_Al–Mg_Al(-1)", "centre": "neutral", "energy_released_eV": {"HSE06": 0.24, "DD-r²SCAN": 0.78, "HISS": 0.71, "r²SCAN": 0.14}, "barrier_rests_on_an_extended_curve_in": "HISS", "barrier_on_the_curves_eV": {"DD-r²SCAN": 0.01, "HISS": 0.02}, "Marcus's_barrier_eV": {"HSE06": 0.12, "DD-r²SCAN": 0.01, "HISS": 0.02, "r²SCAN": 0.17}, "absorbed_light_that_frees_the_carrier_eV": {"HSE06": 1.27, "DD-r²SCAN": 1.92, "HISS": 1.85, "r²SCAN": 1.2}, "direct_multiphonon_cross_section_at_300_K_cm²": {"HSE06": 1.8e-16, "DD-r²SCAN": 1.6e-14, "HISS": 1e-14, "r²SCAN": 2.8e-17}, "its_range_among_the_hybrids_in_decades": 1.9, "in_HSE06": {"coupling_eV_per_u½Å": 0.061, "coupling_taken_at": "Hf_Al–Mg_Al(-1)", "Sommerfeld_factor_at_300_K": 1.0, "coefficient_at_300_K_cm³_per_s": 3.9e-09, "cross_section_cm²": {"150 K": 5.9e-17, "450 K": 3.6e-16}, "its_activation_energy_near_300_K_eV": 0.05}}, "hole_capture": {"reaction": "Hf_Al–Mg_Al(-1) + h⁺ → Hf_Al–Mg_Al(0)", "centre": "attractive", "energy_released_eV": {"HSE06": 5.36, "DD-r²SCAN": 5.86, "HISS": 5.91, "r²SCAN": 4.76}, "barrier_on_the_curves_eV": {"HSE06": "over 2.5", "DD-r²SCAN": "over 2.5", "HISS": "over 2.5", "r²SCAN": "over 2.5"}, "Marcus's_barrier_eV": {"HSE06": "over 2.5", "DD-r²SCAN": "over 2.5", "HISS": "over 2.5", "r²SCAN": "over 2.5"}, "emitted_light_eV": {"HSE06": 4.32, "DD-r²SCAN": 4.73, "HISS": 4.77, "r²SCAN": 3.71}, "its_width_at_0_K_eV": {"HSE06": 0.58, "DD-r²SCAN": 0.6, "HISS": 0.6, "r²SCAN": 0.58}, "doubts_on_the_cross_section": "In HSE06 the capture releases over three times its relaxation energy, where one vibration gives far too little, and other routes usually take over. An attractive centre often captures much faster through its hydrogen-like states.", "direct_multiphonon_cross_section_at_300_K_cm²": {"HSE06": "under 1e-24", "DD-r²SCAN": "under 1e-24", "HISS": "under 1e-24", "r²SCAN": "under 1e-24"}, "in_HSE06": {"coupling_eV_per_u½Å": 0.0044, "coupling_taken_at": "Hf_Al–Mg_Al(-1)", "Sommerfeld_factor_at_300_K": 16.0}}, "agreement_between_methods": {"the_level_lies": {"in the gap's upper half": "HSE06, DD-r²SCAN, HISS and r²SCAN"}, "the_lower_barrier_on_the_curves_is": {"the electron's": "HSE06, DD-r²SCAN, HISS and r²SCAN"}, "the_electron's_capture_is": {"not inverted": "HSE06, DD-r²SCAN, HISS and r²SCAN"}, "the_hole's_capture_is": {"inverted": "HSE06, DD-r²SCAN, HISS and r²SCAN"}, "range_of_λ_among_the_hybrids_as_percent_of_its_mean": 14}, "atoms_in_HSE06": {"orbital_that_takes_the_carrier": "By Löwdin's projections at x = 0.5 and one k-point, which can make like atoms differ, it has 41% on Hf1 (mostly d), 9% on Al2 (mostly p), 9% on Al3 (mostly p) and 6% on N1 (mostly p), and 6% on the half of the atoms that is furthest from the defect.", "bonds_and_near_distances_that_change_most_Å_from_0_to_-1": ["N1–Hf1 1.979 → 2.066", "N9–Al2 1.861 → 1.923", "Al3–N10 1.865 → 1.927", "N7–Hf1 2.061 → 2.122", "N7–Al4 1.914 → 1.872", "Al1–N4 1.917 → 1.877"], "columns": "atom | place at x = 0, in Å from the defect's middle | move to x = 1, in Å | moments at x = 0 and 1, in μB | Bader charges likewise", "nearest_atoms": ["Hf1 | 0.81 0.47 1.24 | 0.10 0.05 -0.01 | 0.00 0.34 | 2.37 2.03", "Mg1 | -0.81 -0.47 -1.24 | 0.01 0.01 0.05 | 0.00 0.00 | 1.69 1.68", "N1 | -0.87 -0.50 0.83 | 0.01 0.01 0.05 | 0.00 0.03 | -2.21 -2.29", "N2 | -2.44 0.54 -1.78 | 0.00 -0.01 0.01 | 0.00 0.00 | -2.46 -2.47", "N3 | -0.76 -2.39 -1.78 | 0.00 0.01 0.01 | 0.00 0.00 | -2.46 -2.47", "N4 | 2.49 -0.53 0.70 | 0.01 -0.06 -0.07 | 0.00 0.03 | -2.29 -2.35", "N5 | 0.79 2.43 0.70 | -0.04 0.04 -0.06 | 0.00 0.03 | -2.29 -2.35", "N6 | 0.91 0.53 -1.68 | 0.00 0.00 -0.01 | 0.00 0.00 | -2.45 -2.46", "N7 | 0.81 0.47 3.30 | -0.03 -0.02 0.05 | 0.00 0.04 | -2.29 -2.34", "Al1 | 2.41 -0.46 -1.21 | 0.00 -0.01 -0.03 | 0.00 0.01 | 2.48 2.48", "Al2 | 3.97 0.45 1.34 | -0.10 0.04 0.03 | 0.00 0.11 | 2.48 2.45", "Al3 | 2.38 3.22 1.34 | -0.01 -0.11 0.03 | 0.00 0.10 | 2.48 2.45", "Al4 | -0.78 -0.45 3.83 | -0.01 0.00 -0.01 | 0.00 0.01 | 2.48 2.48", "N8 | 3.90 2.25 0.75 | 0.05 0.03 -0.04 | 0.00 0.05 | -2.48 -2.52", "N9 | 5.49 -0.45 0.75 | -0.04 0.02 0.02 | 0.00 0.00 | -2.48 -2.48", "N10 | 2.37 4.99 0.75 | 0.00 -0.05 0.02 | 0.00 0.00 | -2.48 -2.48"]}, "curves_in_HSE06": {"columns": "x | Q in u½Å | the cell's energy in eV above its own minimum, of Hf_Al–Mg_Al(0) | of Hf_Al–Mg_Al(-1). Brackets mark a point that the curve leaves out, as one charge's electrons are changing their state there or before it, and a dash one that wasn't obtained.", "points": ["-1.75 | -3.47 | 2.600 | –", "-1.28 | -2.55 | 1.401 | (2.262)", "-0.84 | -1.67 | 0.601 | (1.390)", "-0.41 | -0.81 | 0.141 | (0.825)", "0.00 | 0.00 | 0.000 | (0.557)", "0.25 | 0.50 | 0.053 | 0.364", "0.50 | 0.99 | 0.210 | 0.171", "0.75 | 1.49 | 0.472 | 0.045", "1.00 | 1.98 | 0.837 | 0.000", "1.45 | 2.87 | 1.745 | 0.155", "1.87 | 3.71 | 2.908 | 0.612", "2.30 | 4.57 | 4.384 | 1.408", "2.75 | 5.45 | 6.225 | 2.607"]}, "host_crystal": {"primitive_cell_Å": ["3.1071 0.0000 0.0000", "-1.5536 2.6908 0.0000", "0.0000 0.0000 4.9789"], "supercell_matrix": [[-4, 0, 0], [1, -2, 2], [2, 5, 0]], "nearest_image_Å": 12.4, "means_over_directions_in_r²SCAN": {"optical_permittivity": 4.24, "static_permittivity": 8.23, "mean_longitudinal_optical_phonon_meV": 113}, "masses_of_one_band_and_valley_in_HSE06": {"electron": {"density_of_states": 0.3, "harmonic_mean": 0.3}, "hole": {"density_of_states": 1.6, "harmonic_mean": 0.64}}}, "notes_on_the_results": {"notes_with_values_in_HSE06_unless_they_name_another_method": ["In HSE06 and HISS the carrier changes its orbital on the defect between the minima. The curves keep to one orbital, so barriers beyond that change are less sure."]}, "run_times": ["HSE06 relaxation and search for lower electronic states in our DFT code, 3 runs (160 atoms): 18 to 20 s each on one H100.", "HSE06 in our DFT code: both charges' relaxations, the points of both curves, and the searches for lower electronic states (160 atoms): 132 s on one H100.", "HSE06 relaxation of the perfect supercell, and band edges in the primitive cell, in our DFT code (160 atoms): 16 s on one H200.", "HSE06 electron–phonon couplings with the band edges in our DFT code (160 atoms): 109 s on one H100.", "DD-r²SCAN in our DFT code: both charges' relaxations, the points of both curves, and the searches for lower electronic states (160 atoms): 185 s on one H100.", "DD-r²SCAN relaxation of the perfect supercell, and band edges in the primitive cell, in our DFT code (160 atoms): 17 s on one H200.", "HISS in our DFT code: both charges' relaxations, the points of both curves, and the searches for lower electronic states (160 atoms): 254 s on one H100.", "HISS relaxation of the perfect supercell, and band edges in the primitive cell, in our DFT code (160 atoms): 34 s on one H200.", "r²SCAN in our DFT code: both charges' relaxations, the points of both curves, and the searches for lower electronic states (160 atoms): 504 s on 32 vCPUs (Intel Xeon 6975P-C).", "r²SCAN relaxation of the perfect supercell, and band edges in the primitive cell, in our DFT code (160 atoms): 12 s on one H200."]}